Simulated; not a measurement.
{"material": "Lu₃Si₅ on β-Ga₂O₃(001)", "family": "contacts to zinc oxide and gallium oxide", "design": {"semiconductor": "beta-Ga2O3", "face": "(001)", "contact": "Lu3Si5"}, "name": "Lu₃Si₅ on β-Ga₂O₃(001)", "semiconductor": "beta-Ga2O3", "semiconductor_face": "(001)", "contact": "Lu3Si5", "contact_structure": "AlB₂ type with ordered vacancies", "contact_space_group": "P-62m", "spin": "none, so any magnetic order is left out", "terminating_element": null, "segregated_element": null, "method": "Periodic cells of alternating semiconductor and contact, each with two interfaces and its own orientation of the contact, which takes the strain. The learned potential PET-MAD chose each cell's endings and arrangement. Our DFT code then relaxed all but the semiconductor's middle in r²SCAN (PAW, 480 eV). A barrier joins r²SCAN's Fermi level to the bulk's HSE06 band edges through the electrostatic potential in that middle. It and the interface energy are means of the cell's two interfaces. The interface energy is against the bulk semiconductor and the strained contact, whose strain energy is the learned potential's, at the chemical potentials given, which are in the middle of any range that is left free, and against the pure element for any added atoms. That with no reservoir has each cell at the potentials that favour it least, of those that the two crystals allow. A relaxation has settled once its forces are under 0.12 eV/Å and the next step promises under 0.03 eV, or once they are under 0.35 eV/Å and two steps have gained under 0.03 eV.", "check_against_measurements": {"summary": "This method failed its comparison with measurements on such contacts. Against published electron barriers of 28 contacts on ZnO and β-Ga₂O₃, it was 0.57 eV off (root mean square), and 0.28 eV too low on average. The difference between two contacts was 0.75 eV off, which is worse than the 0.25 eV of predicting none, as it makes barriers vary with the metal far more than measured ones do. Compounds and interface energies are unchecked. That comparison came before the search was made to favour stoichiometric faces, and a rerun of most of its cases was still worse than predicting none. The calculated gaps of ZnO and β-Ga₂O₃ are only 2.50 and 4.19 eV, against a measured 3.35 (as quoted in Allen's thesis, University of Canterbury, 2008) and 4.88 (as quoted by Mock et al., Physical Review B 96, 245205, 2017), so hole barriers are probably too low. So these values are this method's, and aren't known to be a real contact's.", "properties": {}}, "known_limit": "Where our DFT code holds a lanthanide's 4f shell in the core, it uses pslibrary's PAW files with an added f projector. That projector was set by agreement with VASP, so a repeat in VASP isn't wholly independent.", "notes": ["the 4f electrons of Lu are held in the core, as for a trivalent atom", "every interface is clean and at 0 K; the search lets the outer 3 to 4 Å of each crystal mix, which for a reactive metal can take up most or all of the contact, as that may be only 11 Å thick", "the search is short and can miss the lowest arrangement, and the barriers have no image lowering or band bending", "the k-mesh is shifted to leave out the zone's centre, so states at a band's very edge aren't sampled; a negative barrier means that the Fermi level lies in the band, and its size is rough", "in choosing the cells, any more or less O than a stoichiometric face has was priced at whichever end of the semiconductor's range of chemical potentials favours it least"], "caution": "Some of these results are doubtful; see the notes after them.", "electron_barrier_eV": -0.3, "hole_barrier_eV": 4.49, "hse06_band_gap_eV": 4.19, "interface_energy_J_per_m2": -2.42, "interface_energy_with_no_reservoir_J_per_m2": -0.23, "values_are": "means over the cells", "cells_without_a_result": 0, "barrier_standard_error_eV": 0.34, "barrier_standard_error_is": "from the difference between a cell's two interfaces", "chemical_potentials_against_the_elements_eV": {"Ga": -2.61, "O": -1.74, "Lu": -0.87, "Si": -0.52}, "cells": [{"contact_face": "(10-10)", "contact_strains_percent": [0.6, -5.7], "area_angstrom2": 74.5, "formula": "Ga64Lu22O106Si31", "electron_barrier_eV": -0.3, "hole_barrier_eV": 4.49, "interface_energy_J_per_m2": -2.42, "rough_electron_barriers_at_the_semiconductors_upper_and_lower_faces_from_the_field_in_its_middle_eV": [-0.64, 0.03], "k_mesh": [4, 2, 1], "largest_force_eV_per_angstrom": 0.104, "relaxation_settled": true, "thickest_mixed_layer_angstrom": 0.9, "contact_atoms": 53, "contact_atoms_over_3.6_angstrom_from_the_semiconductors": 31, "structure_from_the_learned_potential": {"lattice_angstrom": [[-6.077, 0.0, 0.0], [0.0, -12.256, 0.0], [0.798, 2.097, 37.24]], "species": ["Lu", "Lu", "Lu", "Si", "Si", "Si", "Si", "Si", "Si", "Lu", "O", "Lu", "Lu", "Si", "Si", "O", "O", "O", "O", "O", "O", "O", "O", "O", "Ga", "O", "Ga", "Ga", "O", "O", "Ga", "Ga", "Ga", "Ga", "Ga", "O", "O", "O", "O", "O", "O", "O", "O", "Ga", "Ga", "Ga", "Ga", "O", "O", "O", "O", "Ga", "Ga", "Ga", "Ga", "O", "O", "O", "O", "O", "O", "O", "O", "Ga", "Ga", "Ga", "Ga", "O", "O", "O", "O", "Ga", "Ga", "Ga", "Ga", "O", "O", "O", "O", "O", "O", "O", "O", "Ga", "Ga", "Ga", "Ga", "O", "O", "O", "O", "Ga", "Ga", "Ga", "Ga", "O", "O", "O", "O", "O", "O", "O", "O", "Ga", "Ga", "Ga", "Ga", "O", "O", "O", "O", "Ga", "Ga", "Ga", "Ga", "O", "O", "O", "O", "O", "O", "O", "O", "Ga", "Ga", "Ga", "Ga", "O", "O", "O", "O", "Ga", "Ga", "Ga", "Ga", "O", "O", "O", "O", "O", "O", "O", "O", "Ga", "Ga", "Ga", "Ga", "O", "O", "O", "O", "Ga", "Ga", "Ga", "Ga", "O", "O", "O", "O", "O", "O", "O", "O", "Ga", "Ga", "Ga", "Ga", "O", "O", "Ga", "Ga", "O", "O", "Ga", "Ga", "O", "O", "O", "O", "O", "O", "O", "O", "Lu", "Si", "Lu", "Lu", "O", "Lu", "Si", "Si", "Si", "Si", "Si", "Si", "Si", "Lu", "Lu", "Lu", "Lu", "Lu", "Lu", "Si", "Si", "Si", "Si", "Si", "Si", "Lu", "Lu", "Lu", "Si", "Si", "Si", "Si", "Si", "Si", "Si", "Si", "Si", "Lu", "Lu", "Lu"], "cartesian_positions_angstrom": [[-3.896, -9.058, -15.051], [-3.922, -0.851, -14.96], [-3.874, -5.003, -14.953], [-5.73, -2.936, -14.741], [-5.778, -7.003, -14.772], [-5.764, -11.09, -14.543], [-1.954, -2.988, -14.51], [-1.975, -7.006, -14.467], [-1.999, -11.014, -14.409], [-0.325, -8.914, -12.868], [-4.074, -5.536, -12.776], [-1.281, -0.906, -12.649], [-5.938, -4.686, -12.377], [-3.243, -6.919, -12.152], [-4.414, -1.122, -12.108], [-4.472, -8.101, -11.946], [-1.939, -8.086, -11.763], [-5.76, -2.243, -11.713], [-3.054, -1.994, -11.677], [-4.564, -0.065, -10.786], [-1.47, -12.175, -10.765], [-0.025, -6.015, -10.73], [-3.046, -6.188, -10.647], [-0.063, -9.835, -10.433], [-4.569, -8.875, -10.201], [-1.446, -3.855, -10.173], [-1.649, -8.903, -10.084], [-2.99, -2.863, -10.056], [-4.526, -3.894, -10.027], [-3.121, -9.979, -9.997], [-6.014, -2.812, -9.916], [-3.005, -11.877, -9.605], [-0.01, -11.818, -9.601], [-1.495, -5.771, -9.523], [-4.592, -5.77, -9.495], [-4.582, -7.627, -8.847], [-3.024, -1.478, -8.825], [-1.513, -7.62, -8.795], [-6.077, -1.427, -8.786], [-4.58, -11.623, -8.246], [-1.51, -11.616, -8.197], [-3.025, -5.522, -8.168], [-0.004, -5.525, -8.13], [-4.555, -1.259, -7.402], [-1.522, -1.259, -7.398], [-3.034, -7.426, -7.389], [-0.001, -7.443, -7.392], [-1.516, -3.212, -7.256], [-0.0, -9.37, -7.267], [-4.563, -3.206, -7.232], [-3.037, -9.346, -7.199], [-4.556, -10.334, -6.838], [-3.039, -4.19, -6.822], [-1.52, -10.326, -6.812], [-0.002, -4.188, -6.798], [-4.558, -7.065, -6.287], [-3.042, -0.901, -6.283], [-1.514, -7.062, -6.275], [0.0, -0.91, -6.276], [-4.56, -10.769, -5.075], [-3.038, -4.635, -5.068], [-1.517, -10.773, -5.06], [-0.002, -4.642, -5.054], [-4.557, -7.505, -4.484], [-3.038, -1.377, -4.484], [-1.519, -7.505, -4.484], [0.0, -1.377, -4.484], [-4.557, -2.371, -4.196], [-3.038, -8.498, -4.196], [-1.519, -2.371, -4.196], [0.0, -8.498, -4.196], [-4.557, -4.28, -3.866], [-3.038, -10.408, -3.866], [-1.519, -4.28, -3.866], [0.0, -10.408, -3.866], [-4.557, -6.171, -3.178], [-3.038, -0.043, -3.178], [-1.519, -6.171, -3.178], [0.0, -0.043, -3.178], [-4.557, -10.242, -2.462], [-3.038, -4.115, -2.462], [-1.519, -10.242, -2.462], [0.0, -4.115, -2.462], [-4.557, -12.133, -1.775], [-3.038, -6.005, -1.775], [-1.519, -12.133, -1.775], [0.0, -6.005, -1.775], [-4.557, -1.787, -1.445], [-3.038, -7.915, -1.445], [-1.519, -1.787, -1.445], [0.0, -7.915, -1.445], [-4.557, -8.908, -1.156], [-3.038, -2.78, -1.156], [-1.519, -8.908, -1.156], [0.0, -2.78, -1.156], [-4.557, -5.652, -0.616], [-3.038, -11.78, -0.616], [-1.519, -5.652, -0.616], [0.0, -11.78, -0.616], [-4.557, -9.376, 0.616], [-3.038, -3.248, 0.616], [-1.519, -9.376, 0.616], [0.0, -3.248, 0.616], [-4.557, -6.119, 1.156], [-3.038, -12.247, 1.156], [-1.519, -6.119, 1.156], [0.0, -12.247, 1.156], [-4.557, -0.985, 1.445], [-3.038, -7.113, 1.445], [-1.519, -0.985, 1.445], [0.0, -7.113, 1.445], [-4.557, -2.894, 1.775], [-3.038, -9.022, 1.775], [-1.519, -2.894, 1.775], [0.0, -9.022, 1.775], [-4.557, -4.785, 2.462], [-3.038, -10.913, 2.462], [-1.519, -4.785, 2.462], [0.0, -10.913, 2.462], [-4.557, -8.857, 3.178], [-3.038, -2.729, 3.178], [-1.519, -8.857, 3.178], [0.0, -2.729, 3.178], [-4.557, -10.747, 3.866], [-3.038, -4.619, 3.866], [-1.519, -10.747, 3.866], [0.0, -4.619, 3.866], [-4.557, -0.401, 4.196], [-3.038, -6.529, 4.196], [-1.519, -0.401, 4.196], [0.0, -6.529, 4.196], [-4.557, -7.522, 4.484], [-3.038, -1.394, 4.484], [-1.519, -7.522, 4.484], [0.0, -1.394, 4.484], [-4.552, -4.247, 5.062], [-3.038, -10.408, 5.095], [-1.524, -4.255, 5.081], [-0.0, -10.394, 5.079], [-4.535, -8.004, 6.271], [-3.037, -1.819, 6.312], [-1.509, -8.006, 6.268], [-0.035, -1.856, 6.28], [-4.547, -4.745, 6.79], [-1.516, -4.72, 6.824], [-6.073, -10.82, 6.836], [-3.036, -10.831, 6.862], [-4.565, -11.834, 7.227], [0.007, -5.722, 7.187], [-1.509, -11.812, 7.276], [-3.032, -5.718, 7.266], [-4.595, -1.491, 7.35], [-6.056, -7.669, 7.367], [-1.518, -1.469, 7.425], [-3.022, -7.692, 7.391], [-4.561, -3.367, 8.11], [-6.04, -9.496, 8.195], [-1.535, -3.373, 8.213], [-2.979, -9.513, 8.242], [-1.484, -7.47, 8.797], [-4.529, -7.497, 8.831], [-6.042, -1.378, 8.868], [-2.961, -1.28, 8.971], [-3.128, -3.121, 9.399], [-1.436, -9.262, 9.576], [-0.024, -3.215, 9.616], [-4.558, -9.261, 9.725], [-4.413, -11.153, 9.912], [-6.037, -5.109, 9.853], [-4.502, -6.045, 9.903], [-1.48, -6.064, 9.91], [-2.98, -4.972, 9.97], [-1.329, -11.152, 10.053], [-5.873, 0.005, 10.026], [-2.897, -12.136, 10.164], [-4.52, -3.05, 10.812], [-0.021, -9.09, 10.964], [-2.981, -8.824, 10.912], [-1.299, -3.061, 11.115], [-4.336, -6.647, 11.634], [-1.73, -6.586, 11.666], [-5.829, -0.368, 11.83], [-2.624, -12.151, 11.986], [-2.864, -4.198, 12.189], [-3.03, -7.648, 12.181], [-0.759, -10.784, 12.412], [-5.778, -2.385, 12.613], [-3.44, -2.258, 13.035], [-6.061, -7.086, 12.985], [-3.125, -0.649, 13.358], [-4.937, -4.868, 14.534], [-1.206, -4.816, 14.476], [-1.247, -9.056, 14.618], [-1.191, -0.734, 14.751], [-5.005, -9.125, 14.66], [-4.984, -0.696, 14.982], [-3.131, -7.035, 15.055], [-3.157, -2.844, 15.292], [-3.127, -11.012, 15.369], [-6.133, -2.876, 16.624], [-6.127, -6.984, 16.6], [-6.142, -11.03, 16.718], [-2.035, -0.833, 16.952], [-2.002, -4.956, 16.761], [-2.003, -8.975, 16.912], [-4.335, -0.829, 17.318], [-4.313, -4.934, 17.07], [-4.312, -8.987, 17.168], [-2.906, -2.92, 18.698], [-2.922, -6.95, 18.665], [-2.926, -11.013, 18.751], [-0.444, -0.834, 18.729], [-0.48, -4.923, 18.648], [-0.408, -8.988, 18.722], [-4.289, -0.844, 20.186], [-4.32, -4.93, 20.106], [-4.293, -8.978, 20.259], [-1.995, -0.829, 20.543], [-2.019, -4.922, 20.53], [-1.986, -8.99, 20.56], [-6.117, -2.894, 20.728], [-6.135, -6.949, 20.704], [-6.111, -11.034, 20.771]]}, "structure_relaxed_in_r2scan": {"lattice_angstrom": [[-6.077, 0.0, 0.0], [0.0, -12.256, 0.0], [0.815, 2.232, 37.289]], "species": ["Lu", "Lu", "Lu", "Si", "Si", "Si", "Si", "Si", "Si", "Lu", "O", "Lu", "Lu", "Si", "Si", "O", "O", "O", "O", "O", "O", "O", "O", "O", "Ga", "O", "Ga", "Ga", "O", "O", "Ga", "Ga", "Ga", "Ga", "Ga", "O", "O", "O", "O", "O", "O", "O", "O", "Ga", "Ga", "Ga", "Ga", "O", "O", "O", "O", "Ga", "Ga", "Ga", "Ga", "O", "O", "O", "O", "O", "O", "O", "O", "Ga", "Ga", "Ga", "Ga", "O", "O", "O", "O", "Ga", "Ga", "Ga", "Ga", "O", "O", "O", "O", "O", "O", "O", "O", "Ga", "Ga", "Ga", "Ga", "O", "O", "O", "O", "Ga", "Ga", "Ga", "Ga", "O", "O", "O", "O", "O", "O", "O", "O", "Ga", "Ga", "Ga", "Ga", "O", "O", "O", "O", "Ga", "Ga", "Ga", "Ga", "O", "O", "O", "O", "O", "O", "O", "O", "Ga", "Ga", "Ga", "Ga", "O", "O", "O", "O", "Ga", "Ga", "Ga", "Ga", "O", "O", "O", "O", "O", "O", "O", "O", "Ga", "Ga", "Ga", "Ga", "O", "O", "O", "O", "Ga", "Ga", "Ga", "Ga", "O", "O", "O", "O", "O", "O", "O", "O", "Ga", "Ga", "Ga", "Ga", "O", "O", "Ga", "Ga", "O", "O", "Ga", "Ga", "O", "O", "O", "O", "O", "O", "O", "O", "Lu", "Si", "Lu", "Lu", "O", "Lu", "Si", "Si", "Si", "Si", "Si", "Si", "Si", "Lu", "Lu", "Lu", "Lu", "Lu", "Lu", "Si", "Si", "Si", "Si", "Si", "Si", "Lu", "Lu", "Lu", "Si", "Si", "Si", "Si", "Si", "Si", "Si", "Si", "Si", "Lu", "Lu", "Lu"], "cartesian_positions_angstrom": [[-3.936, -9.19, -15.167], [-3.953, -0.956, -14.982], [-3.896, -5.122, -14.935], [-5.752, -3.074, -14.624], [-5.816, -7.181, -14.867], [-5.806, -11.202, -14.565], [-1.983, -3.103, -14.478], [-2.016, -7.157, -14.481], [-2.026, -11.097, -14.424], [-0.295, -9.029, -12.85], [-4.178, -5.692, -12.828], [-1.357, -0.918, -12.611], [-6.242, -5.338, -12.764], [-3.232, -6.966, -12.19], [-4.382, -1.028, -12.09], [-4.463, -8.159, -11.926], [-1.878, -8.114, -11.749], [-5.766, -1.955, -11.657], [-3.053, -1.938, -11.597], [-4.498, 0.069, -10.763], [-1.462, -12.152, -10.728], [-0.037, -5.947, -10.723], [-3.039, -6.18, -10.682], [-0.033, -9.83, -10.365], [-4.539, -8.87, -10.184], [-1.472, -3.811, -10.04], [-1.607, -8.878, -10.076], [-2.999, -2.823, -10.003], [-4.511, -3.833, -9.89], [-3.082, -9.934, -9.891], [-6.014, -2.804, -10.024], [-2.973, -11.833, -9.593], [0.022, -11.822, -9.611], [-1.504, -5.725, -9.534], [-4.594, -5.723, -9.568], [-4.577, -7.586, -8.841], [-3.02, -1.433, -8.771], [-1.505, -7.585, -8.778], [-6.061, -1.442, -8.788], [-4.582, -11.609, -8.2], [-1.49, -11.603, -8.159], [-3.022, -5.509, -8.155], [0.001, -5.51, -8.113], [-4.552, -1.241, -7.409], [-1.511, -1.239, -7.404], [-3.035, -7.392, -7.405], [0.004, -7.395, -7.403], [-1.518, -3.184, -7.161], [0.003, -9.328, -7.208], [-4.551, -3.177, -7.123], [-3.036, -9.309, -7.124], [-4.555, -10.311, -6.834], [-3.035, -4.183, -6.816], [-1.516, -10.301, -6.812], [0.004, -4.171, -6.803], [-4.554, -7.045, -6.267], [-3.036, -0.876, -6.255], [-1.516, -7.043, -6.256], [0.005, -0.895, -6.256], [-4.56, -10.746, -5.05], [-3.037, -4.632, -5.04], [-1.515, -10.749, -5.038], [-0.0, -4.629, -5.033], [-4.557, -7.505, -4.484], [-3.038, -1.377, -4.484], [-1.519, -7.505, -4.484], [0.0, -1.377, -4.484], [-4.557, -2.371, -4.196], [-3.038, -8.498, -4.196], [-1.519, -2.371, -4.196], [0.0, -8.498, -4.196], [-4.557, -4.28, -3.866], [-3.038, -10.408, -3.866], [-1.519, -4.28, -3.866], [0.0, -10.408, -3.866], [-4.557, -6.171, -3.178], [-3.038, -0.043, -3.178], [-1.519, -6.171, -3.178], [0.0, -0.043, -3.178], [-4.557, -10.242, -2.462], [-3.038, -4.115, -2.462], [-1.519, -10.242, -2.462], [0.0, -4.115, -2.462], [-4.557, -12.133, -1.775], [-3.038, -6.005, -1.775], [-1.519, -12.133, -1.775], [0.0, -6.005, -1.775], [-4.557, -1.787, -1.445], [-3.038, -7.915, -1.445], [-1.519, -1.787, -1.445], [0.0, -7.915, -1.445], [-4.557, -8.908, -1.156], [-3.038, -2.78, -1.156], [-1.519, -8.908, -1.156], [0.0, -2.78, -1.156], [-4.557, -5.652, -0.616], [-3.038, -11.78, -0.616], [-1.519, -5.652, -0.616], [0.0, -11.78, -0.616], [-4.557, -9.376, 0.616], [-3.038, -3.248, 0.616], [-1.519, -9.376, 0.616], [0.0, -3.248, 0.616], [-4.557, -6.119, 1.156], [-3.038, -12.247, 1.156], [-1.519, -6.119, 1.156], [0.0, -12.247, 1.156], [-4.557, -0.985, 1.445], [-3.038, -7.113, 1.445], [-1.519, -0.985, 1.445], [0.0, -7.113, 1.445], [-4.557, -2.894, 1.775], [-3.038, -9.022, 1.775], [-1.519, -2.894, 1.775], [0.0, -9.022, 1.775], [-4.557, -4.785, 2.462], [-3.038, -10.913, 2.462], [-1.519, -4.785, 2.462], [0.0, -10.913, 2.462], [-4.557, -8.857, 3.178], [-3.038, -2.729, 3.178], [-1.519, -8.857, 3.178], [0.0, -2.729, 3.178], [-4.557, -10.747, 3.866], [-3.038, -4.619, 3.866], [-1.519, -10.747, 3.866], [0.0, -4.619, 3.866], [-4.557, -0.401, 4.196], [-3.038, -6.529, 4.196], [-1.519, -0.401, 4.196], [0.0, -6.529, 4.196], [-4.557, -7.522, 4.484], [-3.038, -1.394, 4.484], [-1.519, -7.522, 4.484], [0.0, -1.394, 4.484], [-4.552, -4.272, 5.036], [-3.035, -10.41, 5.059], [-1.52, -4.28, 5.053], [-0.0, -10.398, 5.044], [-4.528, -8.002, 6.261], [-3.029, -1.85, 6.279], [-1.502, -7.996, 6.258], [-0.017, -1.872, 6.263], [-4.54, -4.741, 6.796], [-1.506, -4.724, 6.828], [-6.07, -10.815, 6.83], [-3.031, -10.823, 6.855], [-4.559, -11.839, 7.147], [0.017, -5.73, 7.16], [-1.506, -11.825, 7.201], [-3.025, -5.723, 7.239], [-4.575, -1.497, 7.358], [-6.046, -7.671, 7.385], [-1.509, -1.487, 7.408], [-3.014, -7.693, 7.408], [-4.549, -3.381, 8.112], [-6.041, -9.491, 8.171], [-1.525, -3.386, 8.209], [-2.958, -9.507, 8.219], [-1.476, -7.455, 8.806], [-4.517, -7.494, 8.841], [-6.042, -1.372, 8.844], [-2.984, -1.291, 8.881], [-3.117, -3.123, 9.403], [-1.425, -9.268, 9.576], [-0.022, -3.197, 9.642], [-4.548, -9.272, 9.765], [-4.393, -11.166, 9.855], [-6.038, -5.098, 9.908], [-4.502, -6.048, 9.947], [-1.482, -6.064, 9.961], [-2.984, -4.967, 10.053], [-1.322, -11.162, 10.016], [-5.859, 0.006, 10.025], [-2.885, -12.163, 10.102], [-4.524, -2.994, 10.813], [-0.019, -9.136, 10.947], [-2.961, -8.895, 10.932], [-1.332, -2.983, 11.081], [-4.36, -6.776, 11.63], [-1.7, -6.708, 11.674], [-5.808, -0.358, 11.825], [-2.557, -12.279, 11.887], [-2.881, -4.005, 12.199], [-3.02, -7.699, 12.194], [-0.842, -10.848, 12.366], [-5.785, -2.337, 12.654], [-3.499, -2.164, 13.066], [-6.052, -7.092, 12.989], [-3.179, -0.505, 13.343], [-4.97, -4.853, 14.534], [-1.233, -4.79, 14.454], [-1.252, -9.089, 14.621], [-1.203, -0.764, 14.794], [-5.022, -9.128, 14.739], [-5.036, -0.75, 15.114], [-3.148, -7.034, 15.101], [-3.178, -2.793, 15.305], [-3.171, -11.06, 15.41], [-6.161, -2.889, 16.659], [-6.159, -6.956, 16.55], [-6.186, -11.014, 16.704], [-2.059, -0.826, 16.974], [-2.033, -4.914, 16.771], [-2.029, -8.98, 16.902], [-4.365, -0.809, 17.426], [-4.316, -4.91, 17.16], [-4.328, -8.971, 17.229], [-2.899, -2.878, 18.745], [-2.916, -6.948, 18.666], [-2.909, -11.014, 18.784], [-0.502, -0.819, 18.77], [-0.59, -4.942, 18.655], [-0.494, -8.978, 18.726], [-4.297, -0.833, 20.292], [-4.357, -4.923, 19.995], [-4.299, -8.979, 20.247], [-2.018, -0.817, 20.607], [-2.06, -4.897, 20.537], [-2.013, -8.993, 20.577], [-6.141, -2.892, 20.787], [-6.17, -6.946, 20.748], [-6.135, -11.02, 20.898]]}}], "notes_on_the_results": {"notes": ["in cell 1 one or more of the contact's atoms have at least four O neighbours, as in their oxide, which the mixed layer's thickness can miss; the barrier is that of this reacted interface", "in cell 1 the two interfaces together hold much more O than the semiconductor's formula gives, as the search could add and remove atoms; a real contact with less O to draw on could have another barrier", "at electron barriers under 0.31 eV the Fermi level is inside r²SCAN's own conduction band, whose electrons may hold the barrier up", "a negative interface energy may mean that the two crystals gain by reacting, or may come from where a free chemical potential was put in its range. The barrier is that of the arrangements found, and another search could give a different one", "the search could add or remove atoms at the chemical potentials given, as if from a reservoir, and the interface energy includes what that gained; had the two crystals been their only source, with pure elements left over, the same cells would give −0.23 J/m², or less if those elements reacted in turn", "the valence edge is the highest level on the k-mesh, without spin–orbit coupling, so the gap and the hole barrier may be a little over this method's converged values"]}, "run_times": ["structure search with the learned potential PET-MAD (223 atoms): 1,170 s on 16 vCPUs (AMD EPYC).", "r²SCAN relaxation in our DFT code (223 atoms): 2,342 s on 16 vCPUs (Intel Xeon).", "r²SCAN single point in our DFT code (223 atoms): 1,775 s on 16 vCPUs (Intel Xeon)."]}